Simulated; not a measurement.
{"formula": "Fe4CoGe2", "space_group": "R-3m", "property": "phonon-limited electrical resistivity", "method": {"name": "Harmonic phonons and their coupling to each spin's electrons by linear response in PBEsol, without spin–orbit coupling, and then the Boltzmann equation with the spins held in the ground state's order, whose result our own script scales to the converged plasma energies", "program": "dft", "known_error": "It leaves out magnons and disorder of the spins, and in our tests it gave 0.24 to 0.79 times the measured resistivities of seven magnets that are ordered at 300 K, and Fe's current a polarisation of 21%, against 77% measured in a film (arXiv:2412.20531)."}, "notes": ["The mesh of phonons stands for a supercell 13 Å wide.", "The resistivity that is given without an axis is the inverse of the conductivity's mean over directions, any mean free path is a mean too, and each plasma energy a root mean square.", "Magnons and disorder of the spins are left out. They add to the resistivity and mix the two spins' currents, the more so the nearer the ordering temperature is, which isn't calculated here.", "A magnet's phonons are interpolated plainly, with no correction from the mesh for the Fermi surface, which can put λ a fifth or more off.", "These numbers are for spins that are held in order, which can itself make directions differ. If the real crystal orders only below 300 K, or not at all, then at 300 K its current isn't polarised, and any disordered moments may scatter more than the phonons do.", "It's in PBEsol since we don't run r²SCAN's linear response on magnets.", "The remaining notes are on the crystal's structure and ground state.", "r²SCAN puts the magnetic metals Cr, Fe and Co too low in energy beside many of their compounds, so one that has been made can seem unstable, most of all where that element is among its competing phases.", "r²SCAN can give a metal moments that are too large, or that the real one lacks, and can choose the wrong order."], "caution": "Some of these results are doubtful; see the notes after them.", "structure": {"cell": {"a": 4.052, "c": 17.918}, "sites": [["Fe", "6c", 0, 0, 0.1363], ["Fe", "6c", 0, 0, 0.4324], ["Co", "3a", 0, 0, 0], ["Ge", "6c", 0, 0, 0.2768]], "relaxed_in": "r²SCAN", "starting_structure": "a calculated one from the Alexandria database"}, "values": {"resistivity_300K_microohm_cm": 20, "resistivity_by_axis_300K_microohm_cm": {"a": 16, "c": 42}, "current_weighted_mean_free_path_300K_nm": 6.5, "currents_spin_polarisation_towards_the_majority_percent": 45, "largest_size_of_that_polarisation_along_any_direction_percent": 80, "carriers_by_spin": {"majority": {"plasma_energy_eV": 3.6, "states_at_fermi_level_per_eV_per_atom": 0.32, "electron_phonon_coupling_lambda": 0.35, "transport_electron_phonon_coupling": 0.33}, "minority": {"plasma_energy_eV": 1.9, "states_at_fermi_level_per_eV_per_atom": 0.21, "electron_phonon_coupling_lambda": 0.25, "transport_electron_phonon_coupling": 0.24}}}, "ground_state": {"method": "r²SCAN", "program": "dft", "energy_above_hull_meV_per_atom": 100, "magnetic_order": "ferromagnetic"}, "notes_on_the_results": {"notes": ["The values aren't for the structure given, but for the one to which it relaxes again in PBEsol, where its volume is 6.1% smaller. The moments within its atoms' spheres are 25% below the ground state's, and its net moment is 8.54 μB per formula unit, against the ground state's 11.10.", "The current is shared between the spins by Ziman's formula, as if only phonons scattered, and no collision flipped a spin. Its polarisation is then +45% in the mean over directions, and runs from +38% to +80% with the direction.", "Any mean free path isn't scaled to the converged plasma energies, and its convergence wasn't checked. With an eighth of the points on the mesh for the Fermi surface, the resistivity differs by up to 2%. For any spin that carries much of the current, the full mesh's density of states is within 3% of the converged one. The phonons' own mesh wasn't refined. The phonons were calculated directly at none of the wavevectors that would double the primitive cell, so an instability there could be missed."]}, "run_times": {"this_property": ["PBEsol single point, 2 runs (7 atoms, spin-polarised): 10 s (108 k-points) and 20 s (1,323 k-points) on 4 vCPUs (Intel Xeon).", "PBEsol relaxation (7 atoms, 500 k-points, spin-polarised, 7 steps): 42 s on 4 vCPUs (Intel Xeon).", "PBEsol DFPT electron–phonon coupling with its ground state and Boltzmann resistivity (7 atoms, 675 k-points, 25-point q-mesh, 12,800-point fine k- and q-mesh, spin-polarised): 56 min on 60 vCPUs (AMD EPYC).", "Together these used 57 vCPU-hours."]}}